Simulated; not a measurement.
{"formula": "GaSe", "space_group": "P6_3/mmc", "property": "surface energy and band edges", "of": {"face": "(0 0 0 1)", "termination": "Se, with Ga at 1.16 Å beneath it as cut"}, "method": {"name": "r²SCAN+rVV10 on a slab, with HSE06 for the band edges that are marked so", "program": "dft", "known_error": "In our tests on ten faces, ionisation energies were on average 0.4 eV off in HSE06 and 0.8 in r²SCAN, and up to 1.1 and 1.7 too low (MgO), and seven faces' affinities 0.3 and 0.4 eV off on average, and up to 0.9 and 1.2; the surface energy is untested."}, "notes": ["Layers, chains or molecules can stay where the learned potential left them, with forces under the limit, so the outer atoms' moves are unsure.", "The cut breaks no bond between nearest neighbours.", "The slab is bare and stoichiometric. A learned potential (PET-OMat) chose its cut and starting positions, from which r²SCAN+rVV10 relaxed it, with its middle held. A reconstruction may have been missed.", "The remaining notes are on the crystal's structure and ground state.", "The gap in r²SCAN+rVV10 is typically 20 to 30% too narrow, by our tests."], "values": {"surface_energy_J_per_m2": 0.13, "cleavage_energy_meV_per_A2": 16.0, "ionisation_energy_eV": 5.31, "electron_affinity_eV": 3.84, "ionisation_energy_hse06_eV": 5.53, "electron_affinity_hse06_eV": 3.65, "gap_at_face_eV": 1.46, "tensile_surface_stress_averaged_over_directions_N_per_m": 0.1, "outer_atoms_move_out_from_slab_middle_A": {"Se": 0.0}}, "measured": ["Measured on GaSe (phase not stated): electron affinity 3.35 eV.", "Measured on GaSe (P-6m2): ionisation energy 5.4 eV (ultraviolet photoemission in ultrahigh vacuum)."], "structure": {"cell": {"a": 3.754, "c": 16.115}, "sites": [["Ga", "4f", "1/3", "2/3", 0.1745], ["Se", "4f", "1/3", "2/3", 0.6027]], "relaxed_in": "r²SCAN+rVV10", "starting_structure": "a measured one from the Crystallography Open Database", "slab": {"atoms": 16, "thickness_A": 32.2, "surface_cell": {"a": 3.75, "b": 3.75, "gamma": 120.0}}}, "ground_state": {"method": "r²SCAN+rVV10", "program": "dft", "energy_above_hull_meV_per_atom": 0, "magnetic_order": "none"}, "run_times": {"this_property": ["The learned potential PET-OMat, first guess at the structure, which DFT may not use (8 atoms): 9 s on 4 vCPUs (AMD EPYC).", "The learned potential PET-OMat, screening and relaxations of candidate slabs (at most 128 atoms, 14 faces): 5.9 min on 16 vCPUs (AMD EPYC).", "r²SCAN+rVV10 relaxation in a fixed cell (8 atoms, 25 k-points, cell with vacuum, 2 steps): 8 s on 4 vCPUs (AMD EPYC).", "r²SCAN+rVV10 relaxation in a fixed cell (16 atoms, 25 k-points, cell with vacuum, 2 steps): 7 s on 16 vCPUs (AMD EPYC).", "r²SCAN+rVV10 single point, 4 runs: from 5 s (8 atoms, 16 k-points, cell with vacuum) to 11 s (16 atoms, 36 k-points, cell with vacuum) on 4 vCPUs (AMD EPYC), summing to 29 s.", "r²SCAN+rVV10 single point with band energies (16 atoms, 36 k-points, bands at 16 k-points, cell with vacuum): 10 s on 16 vCPUs (AMD EPYC).", "r²SCAN+rVV10 single point with band energies, 2 runs (8 atoms, bands at 1 k-point): 6 s (72 k-points) and 7 s (98 k-points) on 4 vCPUs (AMD EPYC).", "HSE06 single point with band energies (8 atoms, 98 k-points, bands at 3 k-points): 23 s on 16 vCPUs (Intel Xeon Platinum 8488C).", "HSE06 single point (8 atoms, 16 k-points, cell with vacuum): 18 s on 16 vCPUs (AMD EPYC).", "Together these used 1.9 vCPU-hours."]}}